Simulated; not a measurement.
{"formula": "NaBa3Gd3Si6O20", "space_group": "Ama2", "property": "band gap", "method": {"name": "HSE06, without phonons or spin–orbit coupling", "program": "dft", "known_error": "In our tests on 19 crystals other than halides to which it gave over 6 eV, HSE06 missed the measured gap, mostly an edge of absorption, by 0.65 eV on average, and was usually too narrow."}, "notes": ["HSE06 with spin–orbit coupling isn't set up here for magnets.", "Coordinates of k are in the reciprocal axes of the conventional cell.", "The remaining notes are on the crystal's structure and ground state.", "r²SCAN can choose the wrong magnetic order, or give one to a crystal that really has none."], "caution": "The crystal's structure or ground state is in some doubt; see the notes after the results.", "values": {"band_gap_eV": 6.39, "gap_type": "indirect", "valence_top_at": "zone-boundary point k = (0, 0.5, 0.5)", "conduction_bottom_at": "Γ", "least_direct_gap_eV": 6.46, "least_direct_gap_at": "Γ", "band_gap_with_spin_orbit_eV": null}, "structure": {"cell": {"a": 14.76, "b": 23.902, "c": 5.546}, "sites": [["Na", "4b", 0.25, 0.1116, 0], ["Ba", "4b", 0.25, 0.4185, 0.0719], ["Ba", "8c", 0.1135, 0.2565, 0.0719], ["Gd", "4a", 0, 0, 0.6474], ["Gd", "8c", 0.0311, 0.3899, 0.6462], ["Si", "4b", 0.25, 0.189, 0.5502], ["Si", "4b", 0.25, 0.3198, 0.6028], ["Si", "8c", 0.057, 0.1506, 0.6069], ["Si", "8c", 0.1397, 0.4999, 0.5828], ["O", "4b", 0.25, 0.0137, 0.0848], ["O", "4b", 0.25, 0.1894, 0.2647], ["O", "4b", 0.25, 0.2513, 0.6787], ["O", "4b", 0.25, 0.3229, 0.3136], ["O", "8c", 0.001, 0.1718, 0.8401], ["O", "8c", 0.0319, 0.1889, 0.3744], ["O", "8c", 0.0336, 0.0882, 0.517], ["O", "8c", 0.0858, 0.0549, -0.0032], ["O", "8c", 0.1085, 0.4738, 0.8393], ["O", "8c", 0.1163, 0.4516, 0.3823], ["O", "8c", 0.162, 0.3452, 0.7413], ["O", "8c", 0.165, 0.157, 0.6803]], "relaxed_in": "r²SCAN", "starting_structure": "a calculated one from the Materials Project"}, "ground_state": {"method": "r²SCAN", "program": "dft", "energy_above_hull_meV_per_atom": 0, "band_gap_eV": 5.15, "magnetic_order": "antiferromagnetic", "kind_of_order_is_decided_in_this_method": false}, "notes_on_the_results": {"notes": ["The remaining notes are on the crystal's structure and ground state.", "The magnetic order is undecided, since the lowest states are too close to rank with confidence."]}, "run_times": {"this_property": ["HSE06 single point with band energies (66 atoms, 6 k-points, bands at 4 k-points, spin-polarised): 2.2 min on 32 vCPUs (AMD EPYC)."]}}